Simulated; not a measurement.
{"formula": "VCo3", "space_group": "P6_3/mmc", "property": "a calculation that gave no result", "of": "relaxed structure and ground state", "method": {"name": "r²SCAN-L", "program": "VASP 6.6.1", "in_general": "The crystal is relaxed with density functional theory in VASP, a plane-wave PAW code, using r²SCAN-L, a meta-GGA functional that takes the density's Laplacian in place of the orbitals' kinetic energy, with spin. DFT starts from a learned potential's guess (PET-MAD or PET-OMat) where that lies near the starting structure, and from the starting structure too where the guess goes far. A few collinear magnetic orders are tried wherever a moment survives, and the relaxation keeps the starting symmetry unless such an order lowers it. All this is at 0 K, for perfectly ordered crystals, without zero-point energy, spin–orbit coupling, a Hubbard U or long-range dispersion forces. VASP gives the energies, forces and stresses, and our own optimiser moves the atoms and the cell, with the stress corrected for the finite cutoff. With moments it converges badly in VASP at these settings. In our tests on 16 small magnets a tenth of its runs failed, and only four crystals had a result after four or more hours on 16 CPUs. Four elements that it doesn't take here converged in it to energies that seem too low by over 0.1 eV per atom, and a compound could do the same."}, "notes": ["Its times may leave out other runs that it had begun."], "structure": {"relaxed_in": null, "starting_structure": "a calculated one from the Materials Project", "before_relaxation": {"space_group": "P6_3/mmc", "cell": {"a": 4.924, "c": 12.012}, "sites": [["V", "2b", 0, 0, 0.25], ["V", "4f", "1/3", "2/3", 0.089], ["Co", "6h", 0.5047, 0.0094, 0.25], ["Co", "12k", 0.1662, 0.3324, 0.5825]]}}, "notes_on_the_results": {"notes": ["It was stopped before it finished."]}, "run_times": {"this_calculation": ["VASP, r²SCAN-L single point (24 atoms, 32 k-points, spin-polarised, light settings): 37 min on 4 vCPUs (Intel Xeon).", "The learned potential PET-OMat, finite-difference Hessian to precondition DFT's relaxation (24 atoms): 8 s on 4 vCPUs (Intel Xeon).", "VASP, r²SCAN-L relaxation, with its SCF unconverged (24 atoms, 108 k-points, spin-polarised): 4.5 h on 32 vCPUs (AMD EPYC).", "VASP, check of an input that wasn't run, unfinished: 2 s on 32 vCPUs (AMD EPYC).", "VASP, r²SCAN-L relaxation, unfinished (24 atoms, 108 k-points, spin-polarised): 10 h on 32 vCPUs (AMD EPYC).", "Together these used 466 vCPU-hours."]}}